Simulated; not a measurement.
{"formula": "C16H28N2O16S2", "space_group": "P-1", "property": "orbital make-up of the electronic states", "method": {"name": "r²SCAN+rVV10, with Löwdin's projections of the states", "program": "our DFT code", "known_error": "In our tests on 61 crystals, our DFT code and VASP agreed within 0.05 eV on a centre and 1 point on a share nine times in ten, but another choice of orbitals often changes a share by 10 to 60% of itself, and typically moves a centre by 0.1 eV, or by 0.3 for an early metal's d and 0.7 for a metal's p."}, "notes": ["Our DFT code projects the states on free atoms' orbitals, made orthogonal by Löwdin's method, and our own script averages over energy, so counts and shares are approximate.", "A shell's centre is the mean energy of the middle 80% of its filled states, over all its element's atoms, and its marks are the means around their 10% and 90% points. Its count includes its share of the bonds, so a formally empty shell has one too.", "Energies are from the valence-band top, and states are counted down to −12 eV. A shell may have gaps between its marks, so its centre is a mean and needn't be a level. Weight in a distant band can pull a mark far out, and the centre too.", "The shares of the highest filled and the lowest empty state are means over any states that are degenerate with them. Those within 0.3 eV can differ, since a flatter band nearby can outweigh that state.", "The rest of the states lies in shells that aren't named, such as most elements' outer s, or in no orbital, as between the atoms.", "The remaining notes are on the crystal's structure and ground state.", "In a crystal of molecules, the gap in r²SCAN+rVV10 was typically 35 to 45% narrower than by G₀W₀ in our tests."], "caution": "Some of these results are doubtful; see the notes after them.", "values": {"filled_shells": {"C 2p": {"electrons_per_atom": 2.7, "centre_eV": -5.14, "lower_mark_eV": -9.9, "upper_mark_eV": -1.0}, "H 1s": {"electrons_per_atom": 0.5, "centre_eV": -6.75, "lower_mark_eV": -10.1, "upper_mark_eV": -3.6}, "O 2p": {"electrons_per_atom": 4.8, "centre_eV": -3.94, "lower_mark_eV": -8.1, "upper_mark_eV": -1.4}, "N 2p": {"electrons_per_atom": 3.9, "centre_eV": -7.49, "lower_mark_eV": -9.6, "upper_mark_eV": -4.4}, "S 3p": {"electrons_per_atom": 1.5, "centre_eV": -6.99, "lower_mark_eV": -10.5, "upper_mark_eV": -4.6}}, "shares_within_0.3_eV_of_the_valence_band_top_percent": {"C 2p": 65, "O 2p": 34, "the rest": 1}, "shares_within_0.3_eV_of_the_conduction_band_bottom_percent": {"C 2p": 78, "O 2p": 17, "the rest": 5}, "shares_of_the_highest_filled_state_percent": {"C 2p": 66, "O 2p": 33, "the rest": 1}, "shares_of_the_lowest_empty_state_percent": {"C 2p": 77, "O 2p": 17, "H 1s": 1, "the rest": 5}}, "structure": {"cell": {"a": 6.888, "b": 7.008, "c": 12.32, "alpha": 86.51, "beta": 75.97, "gamma": 79.49}, "sites": [["C", "2i", -0.0009, 0.2522, 0.4705], ["C", "2i", 0.0545, 0.7571, 0.6308], ["C", "2i", 0.0914, 0.1779, 0.2745], ["C", "2i", 0.1555, 0.6808, 0.4286], ["C", "2i", 0.2037, 0.1937, 0.4766], ["C", "2i", 0.2951, 0.1222, 0.2798], ["C", "2i", 0.3509, 0.1302, 0.3796], ["C", "2i", 0.4421, 0.6023, 0.0118], ["H", "2i", 0.1342, 0.2426, 0.6302], ["H", "2i", 0.1382, 0.2789, 0.9305], ["H", "2i", 0.2127, 0.7153, 0.6325], ["H", "2i", 0.1798, 0.51, 0.1087], ["H", "2i", 0.1955, 0.7411, 0.1271], ["H", "2i", 0.2092, 0.1169, 0.8411], ["H", "2i", 0.3596, 0.6275, 0.7654], ["H", "2i", 0.3374, 0.4066, 0.7853], ["H", "2i", 0.3385, 0.5634, 0.183], ["H", "2i", 0.3727, 0.6619, 0.9436], ["H", "2i", 0.4091, 0.0684, 0.2058], ["H", "2i", 0.4344, 0.5737, 0.3711], ["H", "2i", 0.4583, 0.3011, 0.9749], ["H", "2i", 0.5068, 0.082, 0.3853], ["O", "2i", 0.0376, 0.3377, 0.0825], ["O", "2i", 0.1128, 0.6794, 0.3366], ["O", "2i", 0.1519, -0.0089, 0.0905], ["O", "2i", 0.1979, 0.8659, 0.8165], ["O", "2i", 0.1927, 0.2564, 0.8508], ["O", "2i", 0.2603, 0.1954, 0.5725], ["O", "2i", 0.339, 0.6222, 0.4436], ["O", "2i", 0.4332, 0.4957, 0.75], ["N", "2i", 0.2781, 0.6024, 0.1144], ["S", "2i", 0.0169, 0.1571, 0.149]], "relaxed_in": "r²SCAN+rVV10", "starting_structure": "a measured one from the Crystallography Open Database"}, "ground_state": {"method": "r²SCAN+rVV10", "program": "our DFT code", "energy_above_hull_meV_per_atom": 126, "magnetic_order": "none"}, "notes_on_the_results": {"notes": ["What a shell has below the lowest energy that is counted, as in the 2s bands of N, O and F, is left out, so its count can be short. That limit may run through a band here, so the marks and centres of H 1s and S 3p may depend on it.", "The remaining notes are on the crystal's structure and ground state.", "The crystal's relaxation moved far from the starting structure.", "Its volume ends 7% smaller than in the measured structure from which it began. The calculation leaves out thermal and zero-point expansion."]}, "run_times": {"this_property": ["Our DFT code, r²SCAN+rVV10 single point with density of states (64 atoms, 48 k-points, 360-point k-mesh for the density of states): 4.3 min on 16 vCPUs (Intel Xeon)."]}}